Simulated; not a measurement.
{"formula": "ZrO2", "space_group": "Pca2_1", "property": "a dopant's or impurity's charge states, levels and formation energy", "of": {"defect": "interstitial Pt"}, "series": ["Guests between the atoms in ZrO2 (Pca2_1)", "Pt between the atoms in different crystals"], "results": {"r²SCAN": {"method": {"name": "r²SCAN supercell at one k-point, searched from several starting structures in PBEsol, corrected for its size, and set against HSE06's band edges, with the energies of the states that are stable or nearly so from a larger supercell of 192 atoms", "program": "VASP 6.6.1 for the supercells and the alignment of the band edges, and our DFT code for the host's permittivities, gap in HSE06 and competing phases, with our own scripts for the search, the relaxations and the size correction", "known_error": "As it's run here, against 10 measured levels of interstitials (all in Si or Ge), this method was 0.08 eV off on average, or 7% of the gap (18% at worst), where guessing mid-gap is 27% off. Any that it didn't find in the gap (2) count as at its edge. That passed our mark. As it's run here, against 33 measured levels of 4d and 5d metals on a site (21 in Si or Ge), this method was 0.18 eV off on average, or 14% of the gap (35% at worst), and mostly too high, where guessing mid-gap is 26% off. Any that it didn't find in the gap (5) count as at its edge. That passed our mark. The tests of the method as it's run here weren't blind: the calculation, and our rules for which values count, were refined after results on those cases had been seen, though nothing was fitted to them. Formation energies were checked only for 8 interstitial 3d metals in Si, and were 0.43 eV (16%) from measured ones on average, and mostly too low.", "formation_energies": "They are VASP's, all lowered by 0.19 eV, which is our DFT code's difference from it on single points at a charge of +2, each with its own elements. That is because VASP's PAW files here are lighter. At a charge of −2 the shifted energy still lies about 0.13 eV below our DFT code's."}, "values": {"host_band_gap_in_HSE06_eV": 5.5, "stable_charges": null, "transition_levels": [{"charges": "+5/+4", "above_valence_band_eV": null, "below_conduction_band_eV": null}, {"charges": "+4/+2", "above_valence_band_eV": 1.68, "below_conduction_band_eV": 3.82}, {"charges": "+2/0", "above_valence_band_eV": 2.93, "below_conduction_band_eV": 2.57}, {"charges": "0/-2", "above_valence_band_eV": 3.61, "below_conduction_band_eV": 1.89}, {"charges": "-2/-4", "above_valence_band_eV": 5.11, "below_conduction_band_eV": 0.39}], "formation_energy_with_fermi_level_at_valence_band_top_eV": {"+5": null, "+4": -3.0, "+3": -1.07, "+2": 0.36, "+1": 3.47, "0": 6.21, "-1": 10.39, "-2": 13.43, "-3": 18.55, "-4": 23.65}, "formation_energy_with_fermi_level_in_mid_gap_eV": 5.86, "growth_for_these_energies": {"favours_the_defect": "most", "chemical_potentials_from_elements_at_0_K_eV": {"Pt": 0.0}, "in_equilibrium_with": ["elemental Pt"]}, "unpaired_electrons": {"+5": 1, "+4": 0, "+2": 0, "0": 0, "-2": 0, "-4": 0}, "capture_of_a_carrier": {"charge_before": 1, "captures": "electron", "zero_phonon_line_eV": 2.75, "relaxation_energy_eV": 1.33, "mean_phonon_energy_meV": 55, "huang_rhys_factor": 24.3, "classical_barrier_to_nonradiative_capture_eV": 0.38, "emission_peak_if_radiative_eV": 1.42, "emission_width_at_300_K_eV": 0.72}}, "bader_charges": {"method": "Bader's partition of r²SCAN's density in our DFT code, on VASP's structures and spins, in units of e. They are usually much smaller than formal charges.", "by_the_cell's_charge": {"+5": {"guest": 1.47, "nearest_neighbours": [{"element": "O", "count": 6, "mean_charge": -1.16, "in_the_perfect_crystal": -1.35}]}, "+4": {"guest": 1.45, "nearest_neighbours": [{"element": "O", "count": 6, "mean_charge": -1.17, "in_the_perfect_crystal": -1.35}]}, "+2": {"guest": 0.75, "nearest_neighbours": [{"element": "O", "count": 5, "mean_charge": -1.23, "in_the_perfect_crystal": -1.35}]}, "0": {"guest": -0.02, "nearest_neighbours": [{"element": "O", "count": 3, "mean_charge": -1.27, "in_the_perfect_crystal": -1.35}]}, "−2": {"guest": -0.85, "nearest_neighbours": [{"element": "Zr", "count": 4, "mean_charge": 2.53, "in_the_perfect_crystal": 2.69}, {"element": "O", "count": 4, "mean_charge": -1.32, "in_the_perfect_crystal": -1.35}]}, "−4": {"guest": -1.21, "nearest_neighbours": [{"element": "Zr", "count": 4, "mean_charge": 2.42, "in_the_perfect_crystal": 2.69}, {"element": "O", "count": 4, "mean_charge": -1.34, "in_the_perfect_crystal": -1.35}]}}}, "second_code": {"method": "Our DFT code repeated the stable states in r²SCAN as single points on VASP's structures and spins, with its own PAW files and its own energies of the elements. It then searched each for a lower electronic state, with the spin free and the atoms held. The structures, the band edges, any change in a larger supercell and any hydrogen-like estimate are taken from the first calculation, so those aren't checked.", "levels_above_valence_band": {"(+4/+2)": {"VASP_eV": 1.68, "dft_eV": 1.72, "difference_as_percent_of_the_gap": 0.9}, "(+2/0)": {"VASP_eV": 2.93, "dft_eV": 2.97, "difference_as_percent_of_the_gap": 0.8}, "(0/−2)": {"VASP_eV": 3.61, "dft_eV": 3.63, "difference_as_percent_of_the_gap": 0.4}, "(−2/−4)": {"VASP_eV": 5.11, "dft_eV": 5.09, "difference_as_percent_of_the_gap": -0.3}}, "formation_energy_from_the_elements_in_mid_gap": {"VASP_eV": 6.05, "dft_eV": 5.86, "difference_as_percent": -3.2}, "search_by_charge": {"+5": "It found no state more than 0.05 eV lower.", "+4": "It found no state more than 0.05 eV lower.", "+2": "It found no state more than 0.05 eV lower.", "0": "It found no state more than 0.05 eV lower.", "−2": "It found no state more than 0.05 eV lower.", "−4": "It found no state more than 0.05 eV lower."}}, "g0w0": {"method": "Our DFT code ran G₀W₀ from r²SCAN, without spin–orbit coupling, on the host's own cell, with a k-mesh of 3×3×3, and on the defect's closed shells, with the supercell's 96 sites and one k-point. A closed shell's quasiparticle gives the level with the atoms held, and our own code corrects that for the cell's size, taking its charge as a point. VASP's energy of the relaxation that follows is added where an electron leaves, and subtracted where one arrives. A level that takes several electrons at once is the mean of its steps. These levels weren't converged in the cell's size or checked against measurements, and a d or f level can depend strongly on the functional from which G₀W₀ starts.", "host's_gap_eV": 5.74, "levels": {"(+4/+2)": {"r²SCAN's_level_as_percent_of_HSE06's_gap": 30, "G₀W₀'s_level_above_its_valence_band_eV": 1.57, "as_percent_of_its_gap": 27, "steps": [{"from_charge": 4, "to_charge": 3, "G₀W₀'s_level_with_the_atoms_held_eV": 3.85, "r²SCAN's_relaxation_energy_eV": 1.55, "change_in_a_larger_supercell_eV": -0.44}, {"from_charge": 2, "to_charge": 3, "G₀W₀'s_level_with_the_atoms_held_eV": 0.44, "r²SCAN's_relaxation_energy_eV": 0.93, "change_in_a_larger_supercell_eV": -0.09}]}, "(+2/0)": {"r²SCAN's_level_as_percent_of_HSE06's_gap": 53, "G₀W₀'s_level_above_its_valence_band_eV": 2.89, "as_percent_of_its_gap": 50, "steps": [{"from_charge": 2, "to_charge": 1, "G₀W₀'s_level_with_the_atoms_held_eV": 4.42, "r²SCAN's_relaxation_energy_eV": 1.26, "change_in_a_larger_supercell_eV": -0.06}, {"from_charge": 0, "to_charge": 1, "G₀W₀'s_level_with_the_atoms_held_eV": 1.54, "r²SCAN's_relaxation_energy_eV": 1.17, "change_in_a_larger_supercell_eV": -0.03}]}, "(0/−2)": {"r²SCAN's_level_as_percent_of_HSE06's_gap": 66, "G₀W₀'s_level_above_its_valence_band_eV": 3.7, "as_percent_of_its_gap": 65, "steps": [{"from_charge": 0, "to_charge": -1, "G₀W₀'s_level_with_the_atoms_held_eV": 5.42, "r²SCAN's_relaxation_energy_eV": 0.99, "change_in_a_larger_supercell_eV": -0.05}, {"from_charge": -2, "to_charge": -1, "G₀W₀'s_level_with_the_atoms_held_eV": 1.95, "r²SCAN's_relaxation_energy_eV": 1.04, "change_in_a_larger_supercell_eV": 0.04}]}, "(−2/−4)": {"r²SCAN's_level_as_percent_of_HSE06's_gap": 93, "G₀W₀'s_level_above_its_valence_band_eV": 5.32, "as_percent_of_its_gap": 93, "steps": [{"from_charge": -2, "to_charge": -3, "G₀W₀'s_level_with_the_atoms_held_eV": 5.8, "r²SCAN's_relaxation_energy_eV": 0.4}, {"from_charge": -4, "to_charge": -3, "G₀W₀'s_level_with_the_atoms_held_eV": 4.65, "r²SCAN's_relaxation_energy_eV": 0.58}]}}}}, "HSE06": {"method": {"name": "HSE06 supercell at one k-point, with the atoms relaxed from where r²SCAN left them after a search in PBEsol, and also from where the other hybrid did, and corrected for its size, with r²SCAN's changes of energy in a larger supercell of 192 atoms", "program": "Our DFT code, after the semilocal runs in VASP 6.6.1, with our own scripts for the search, the relaxations and the size correction", "known_error": "As it's run here, against 9 measured levels of interstitials (all in Si or Ge), this method was 0.13 eV off on average, or 12% of the gap (28% at worst), where guessing mid-gap is 26% off. Any that it didn't find in the gap (2) count as at its edge. That missed our pass mark, since it lacked over a fifth of the levels. It gave no value for 1 more. As it's run here, against 33 measured levels of 4d and 5d metals on a site (21 in Si or Ge), this method was 0.12 eV off on average, or 10% of the gap (32% at worst), and mostly too high, where guessing mid-gap is 26% off. Any that it didn't find in the gap (6) count as at its edge. That passed our mark. The tests of the method as it's run here weren't blind: the calculation, and our rules for which values count, were refined after results on those cases had been seen, though nothing was fitted to them."}, "values": {"host_band_gap_eV": 5.53, "stable_charges": [4, 2, 0, -2, -4], "further_charges_may_be_stable": true, "transition_levels": [{"charges": "+4/+2", "above_valence_band_eV": 1.79, "below_conduction_band_eV": 3.74}, {"charges": "+2/0", "above_valence_band_eV": 3.13, "below_conduction_band_eV": 2.4}, {"charges": "0/-2", "above_valence_band_eV": 3.79, "below_conduction_band_eV": 1.74}, {"charges": "-2/-4", "above_valence_band_eV": 5.18, "below_conduction_band_eV": 0.35}]}}, "DD-RSH-CAM": {"method": {"name": "DD-RSH-CAM supercell at one k-point, with the atoms relaxed from where r²SCAN left them after a search in PBEsol, and also from where the other hybrid did, and corrected for its size, with r²SCAN's changes of energy in a larger supercell of 192 atoms", "program": "Our DFT code, after the semilocal runs in VASP 6.6.1, with our own scripts for the search, the relaxations and the size correction", "known_error": "As it's run here, against 9 measured levels of interstitials (all in Si or Ge), this method was 0.23 eV off on average, or 20% of the gap (54% at worst), and mostly too high, where guessing mid-gap is 26% off. Any that it didn't find in the gap (2) count as at its edge. That missed our pass mark, since it lacked over a fifth of the levels. It gave no value for 1 more. As it's run here, against 31 measured levels of 4d and 5d metals on a site (21 in Si or Ge), this method was 0.17 eV off on average, or 13% of the gap (32% at worst), and mostly too high, where guessing mid-gap is 25% off. Any that it didn't find in the gap (6) count as at its edge. That passed our mark. It gave no value for 2 more. The tests of the method as it's run here weren't blind: the calculation, and our rules for which values count, were refined after results on those cases had been seen, though nothing was fitted to them."}, "values": {"host_band_gap_eV": 6.48, "stable_charges": [4, 2, 0, -2, -4], "further_charges_may_be_stable": true, "transition_levels": [{"charges": "+4/+2", "above_valence_band_eV": 2.44, "below_conduction_band_eV": 4.04}, {"charges": "+2/0", "above_valence_band_eV": 3.77, "below_conduction_band_eV": 2.7}, {"charges": "0/-2", "above_valence_band_eV": 4.49, "below_conduction_band_eV": 1.98}, {"charges": "-2/-4", "above_valence_band_eV": 5.8, "below_conduction_band_eV": 0.68}]}}}, "agreement": "The functionals HSE06 and DD-RSH-CAM agree that this defect can turn positive (a donor level) or negative (an acceptor level), and that it is stable at a charge of +4, +2, 0, −2 and −4. A level counts here however deep it is, and needn't dope the crystal. Further charges may be stable in each. The defect has no settled list of charges in r²SCAN. Of the levels that can be compared, (+4/+2) differs most: r²SCAN, HSE06 and DD-RSH-CAM put it 31%, 32% and 38% of the way up their gaps, and differ by 7% of the gap. Levels that aren't settled in r²SCAN are left out of this comparison, and may differ more. These results aren't independent: the hybrids start from r²SCAN's structures and spins, or from each other's, and try no other charge, and r²SCAN takes HSE06's band edges.", "formation_energy_from_the_elements_in_mid_gap": {"about": "The guest comes from its element at 0 K, and any atom that it replaces returns to its own, so no compound limits their chemical potentials. The Fermi level is in the middle of HSE06's gap, and each method has its own lowest charge there. The elements have r²SCAN's structures and magnetic orders in each method, but for weak moments and moves worth under 0.05 eV, and any change that r²SCAN found in a larger supercell is added in each. Unless it's noted otherwise, the r²SCAN and rev-vdW-DF2 values are VASP's, shifted by our DFT code's difference from it on single points in r²SCAN. The HSE06 value comes from the same code and supercells as its levels, with no dispersion forces. The rev-vdW-DF2 value comes from single points in VASP on r²SCAN's structures and spins, at each charge within 0.5 eV of the lowest in r²SCAN. HSE06's and rev-vdW-DF2's formation energies haven't been checked against measurements. The charge in mid-gap is +2 in r²SCAN, +2 in HSE06, 0 in rev-vdW-DF2. HSE06's value rests on elemental Pt, and a hybrid is poorly suited to a metal with partly filled d bands.", "r²SCAN": {"program": "VASP, shifted towards our DFT code", "charge": 2, "energy_eV": 5.86}, "HSE06": {"program": "our DFT code", "charge": 2, "energy_eV": 5.46, "by_charge_with_fermi_level_at_valence_band_top_eV": {"+4": -3.66, "+2": -0.07, "0": 6.18, "−2": 13.76, "−4": 24.12}}, "rev-vdW-DF2": {"program": "VASP, shifted towards our DFT code", "charge": 0, "energy_eV": 5.95}, "agreement": {"on_the_sign": "they agree", "spread_eV": 0.49, "spread_as_percent_of_the_mean_size": 9}}, "explaining_quantities": {"about": "These are for the first supercell, and the charges that came out stable, except those whose energy is only an estimate. Each functional relaxes from the last one's structure, and stops once it's predicted to gain under 8 meV more (16 in r²SCAN, after its first step), so distances may be a few hundredths of an Å off its own minimum, or still the last one's. One k-point can split bonds that should be equal, by as much as 6% for a soft centre in a narrow gap, and so a splitting of that size doesn't show a real distortion. A guest's move off its site may be false too. Orbitals are Kohn–Sham ones at the supercell's one k-point, which misses the band edges, and count from that functional's own valence-band top with no correction for the cell's charge, so they aren't transition levels. The nearest atoms needn't all be bonded.", "host_band_edges_on_r²SCAN's_structure_with_the_mean_potentials_aligned": {"r²SCAN": {"valence_band_top_eV": 0.0, "conduction_band_bottom_eV": 4.39}, "HSE06": {"valence_band_top_eV": -0.73, "conduction_band_bottom_eV": 4.77}}, "host_static_permittivity_in_r²SCAN_principal_values": [21.9, 27.6, 28.1], "r²SCAN": {"moments_and_shares": "within VASP's atomic spheres", "by_charge": {"+5": {"is_settled": false, "nearest_atoms_Å": {"O": [1.97, 1.98, 2.0, 2.0, 2.0, 2.03]}, "largest_move_of_a_host_atom_Å": 0.72, "the_cell's_moment_μB": 1, "moment_on_the_guest_μB": 0.02, "highest_filled_orbital": {"eV": -0.09, "percent_on_the_guest": 3}, "lowest_empty_orbital": {"eV": 0.52, "percent_on_the_guest": 3}}, "+4": {"is_settled": false, "nearest_atoms_Å": {"O": [1.98, 1.98, 2.0, 2.01, 2.02, 2.02]}, "largest_move_of_a_host_atom_Å": 0.75, "the_cell's_moment_μB": 0, "highest_filled_orbital": {"eV": -0.04, "percent_on_the_guest": 14}, "lowest_empty_orbital": {"eV": 3.0, "percent_on_the_guest": 51}}, "+2": {"is_settled": false, "no_atom_moved_in_this_functional": true, "nearest_atoms_Å": {"O": [1.97, 1.98, 2.01, 2.03, 2.4]}, "largest_move_of_a_host_atom_Å": 0.38, "the_cell's_moment_μB": 0, "highest_filled_orbital": {"eV": 0.71, "percent_on_the_guest": 43}, "lowest_empty_orbital": {"eV": 3.34, "percent_on_the_guest": 50}}, "0": {"is_settled": false, "nearest_atoms_Å": {"O": [1.95, 2.05, 2.36, 2.44]}, "largest_move_of_a_host_atom_Å": 0.49, "the_cell's_moment_μB": 0, "highest_filled_orbital": {"eV": 1.43, "percent_on_the_guest": 48}, "lowest_empty_orbital": {"eV": 4.16, "percent_on_the_guest": 9}}, "-2": {"is_settled": false, "nearest_atoms_Å": {"O": [2.35, 2.39, 2.56, 2.65, 2.92], "Zr": [2.4, 2.56, 2.64, 2.83, 2.89]}, "largest_move_of_a_host_atom_Å": 2.08, "the_cell's_moment_μB": 0, "highest_filled_orbital": {"eV": 1.48, "percent_on_the_guest": 35}, "lowest_empty_orbital": {"eV": 4.28, "percent_on_the_guest": 6}}, "-4": {"is_settled": false, "nearest_atoms_Å": {"Zr": [2.41, 2.49, 2.51, 2.8], "O": [2.47, 2.49, 2.58, 2.9, 2.97, 2.99, 3.0]}, "largest_move_of_a_host_atom_Å": 2.3, "the_cell's_moment_μB": 0, "highest_filled_orbital": {"eV": 3.68, "percent_on_the_guest": 15}, "lowest_empty_orbital": {"eV": 4.36, "percent_on_the_guest": 5}}}}, "HSE06": {"moments_and_shares": "Hirshfeld's and Voronoi's, in our DFT code", "by_charge": {"+5": {"is_settled": false, "nearest_atoms_Å": {"O": [1.97, 1.97, 1.98, 1.99, 2.0, 2.01]}, "largest_move_of_a_host_atom_Å": 0.72, "the_cell's_moment_μB": 1, "moment_on_the_guest_μB": 0.01, "highest_filled_orbital": {"eV": -0.1, "percent_on_the_guest": 3}, "lowest_empty_orbital": {"eV": 1.96, "percent_on_the_guest": 1}}, "+4": {"nearest_atoms_Å": {"O": [1.97, 1.97, 1.99, 1.99, 2.0, 2.0]}, "largest_move_of_a_host_atom_Å": 0.75, "the_cell's_moment_μB": 0, "highest_filled_orbital": {"eV": -0.08, "percent_on_the_guest": 6}, "lowest_empty_orbital": {"eV": 4.42, "percent_on_the_guest": 40}}, "+2": {"nearest_atoms_Å": {"O": [1.97, 1.98, 1.99, 2.01, 2.42]}, "largest_move_of_a_host_atom_Å": 0.4, "the_cell's_moment_μB": 0, "highest_filled_orbital": {"eV": 0.83, "percent_on_the_guest": 37}, "lowest_empty_orbital": {"eV": 4.83, "percent_on_the_guest": 37}}, "0": {"nearest_atoms_Å": {"O": [1.95, 2.03, 2.35, 2.43]}, "largest_move_of_a_host_atom_Å": 0.48, "the_cell's_moment_μB": 0, "highest_filled_orbital": {"eV": 1.85, "percent_on_the_guest": 40}, "lowest_empty_orbital": {"eV": 5.27, "percent_on_the_guest": 6}}, "-2": {"nearest_atoms_Å": {"O": [2.31, 2.38, 2.53, 2.64], "Zr": [2.42, 2.56, 2.66, 2.83, 2.86]}, "largest_move_of_a_host_atom_Å": 2.05, "the_cell's_moment_μB": 0, "highest_filled_orbital": {"eV": 1.99, "percent_on_the_guest": 31}, "lowest_empty_orbital": {"eV": 5.39, "percent_on_the_guest": 6}}, "-4": {"nearest_atoms_Å": {"Zr": [2.43, 2.5, 2.52, 2.8, 3.02], "O": [2.45, 2.46, 2.6, 2.92, 2.94, 2.99, 3.0]}, "largest_move_of_a_host_atom_Å": 2.28, "the_cell's_moment_μB": 0, "highest_filled_orbital": {"eV": 4.27, "percent_on_the_guest": 14}, "lowest_empty_orbital": {"eV": 5.47, "percent_on_the_guest": 4}}}}, "DD-RSH-CAM": {"moments_and_shares": "Hirshfeld's and Voronoi's, in our DFT code", "by_charge": {"+5": {"is_settled": false, "nearest_atoms_Å": {"O": [1.95, 1.97, 1.97, 1.98, 1.99, 2.0]}, "largest_move_of_a_host_atom_Å": 0.69, "the_cell's_moment_μB": 1, "moment_on_the_guest_μB": 0.0, "highest_filled_orbital": {"eV": -0.1, "percent_on_the_guest": 2}, "lowest_empty_orbital": {"eV": 3.57, "percent_on_the_guest": 0}}, "+4": {"nearest_atoms_Å": {"O": [1.96, 1.97, 1.98, 1.99, 1.98, 1.99]}, "largest_move_of_a_host_atom_Å": 0.73, "the_cell's_moment_μB": 0, "highest_filled_orbital": {"eV": -0.07, "percent_on_the_guest": 5}, "lowest_empty_orbital": {"eV": 5.58, "percent_on_the_guest": 38}}, "+2": {"nearest_atoms_Å": {"O": [1.95, 1.98, 1.99, 2.01, 2.43]}, "largest_move_of_a_host_atom_Å": 0.41, "the_cell's_moment_μB": 0, "highest_filled_orbital": {"eV": 0.86, "percent_on_the_guest": 37}, "lowest_empty_orbital": {"eV": 5.97, "percent_on_the_guest": 32}}, "0": {"nearest_atoms_Å": {"O": [1.97, 2.0, 2.38, 2.5]}, "largest_move_of_a_host_atom_Å": 0.51, "the_cell's_moment_μB": 0, "highest_filled_orbital": {"eV": 2.11, "percent_on_the_guest": 42}, "lowest_empty_orbital": {"eV": 6.25, "percent_on_the_guest": 6}}, "-2": {"nearest_atoms_Å": {"O": [2.31, 2.4, 2.52, 2.66], "Zr": [2.42, 2.56, 2.66, 2.84, 2.87]}, "largest_move_of_a_host_atom_Å": 2.01, "the_cell's_moment_μB": 0, "highest_filled_orbital": {"eV": 2.39, "percent_on_the_guest": 32}, "lowest_empty_orbital": {"eV": 6.32, "percent_on_the_guest": 7}}, "-4": {"nearest_atoms_Å": {"Zr": [2.42, 2.49, 2.53, 2.8, 3.02], "O": [2.44, 2.45, 2.61, 2.92, 2.94, 2.99, 3.01]}, "largest_move_of_a_host_atom_Å": 2.25, "the_cell's_moment_μB": 0, "highest_filled_orbital": {"eV": 4.59, "percent_on_the_guest": 15}, "lowest_empty_orbital": {"eV": 6.39, "percent_on_the_guest": 5}}}}}, "structure": {"host": {"relaxed_in": "r²SCAN", "relaxed_by": "our DFT code", "cell": {"a": 5.286, "b": 5.072, "c": 5.097}, "sites": [["Zr", "4a", 0.0306, 0.2335, 0], ["O", "4a", 0.1342, 0.4323, 0.3583], ["O", "4a", 0.2294, 0.9637, 0.7512]], "starting_structure": "a calculated one from the Materials Project"}, "defect_in_r²SCAN": {"supercell_vectors_Å": [[10.572, 0.0, 0.0], [5.286, -10.144, 0.0], [5.286, 0.0, -10.195]], "the_16_nearest_atoms_from_the_guest_by_charge_Å": {"+5, not settled": [["O", -1.39, 0.95, -1.03], ["O", 0.31, -1.27, -1.49], ["O", 1.23, -1.22, 1.0], ["O", -0.17, 1.42, 1.4], ["O", -1.36, -1.15, 0.93], ["O", 1.24, 1.37, -0.84], ["Zr", 2.69, -0.15, -0.1], ["Zr", -0.6, 2.78, -0.27], ["Zr", -0.81, -0.03, 2.77], ["Zr", -0.61, -2.82, -0.19], ["O", -2.2, -1.52, -1.5], ["Zr", -0.94, -0.25, -2.92], ["O", -2.59, 0.92, 1.59], ["Zr", -3.25, -0.2, -0.26], ["O", 2.88, 0.99, 1.61], ["O", 0.06, 1.43, -3.56]], "+4, not settled": [["O", -1.39, 0.97, -1.01], ["O", 0.24, -1.29, -1.49], ["O", 1.22, -1.29, 0.93], ["O", -1.36, -1.14, 0.94], ["O", -0.03, 1.44, 1.41], ["O", 1.25, 1.35, -0.85], ["Zr", 2.68, -0.13, -0.06], ["Zr", -0.62, 2.79, -0.23], ["Zr", -0.92, 0.07, 2.74], ["Zr", -0.63, -2.83, -0.15], ["Zr", -1.0, -0.23, -2.89], ["O", -2.27, -1.48, -1.47], ["O", -2.6, 0.9, 1.65], ["Zr", -3.24, -0.15, -0.16], ["O", 2.79, 0.96, 1.68], ["O", 0.0, 1.45, -3.53]], "+2, not settled": [["O", 1.1, -1.34, 0.94], ["O", -1.33, 0.98, -1.09], ["O", 0.43, -1.25, -1.51], ["O", 0.01, 1.37, 1.49], ["O", 1.51, 1.62, -0.92], ["Zr", 2.57, -0.14, -0.2], ["Zr", -0.94, -0.28, 2.51], ["Zr", -0.42, 2.72, -0.3], ["Zr", -0.49, -2.73, -0.15], ["O", -1.85, -1.73, 1.16], ["O", -2.09, -1.51, -1.5], ["Zr", -0.84, -0.24, -2.93], ["O", -2.57, 0.75, 1.6], ["Zr", -3.15, -0.23, -0.21], ["O", 2.83, 0.8, 1.62], ["O", 0.15, 1.44, -3.53]], "0, not settled": [["O", -1.2, 0.97, -1.2], ["O", 1.13, -1.32, 1.07], ["O", 0.97, -1.47, -1.58], ["O", 1.74, 1.48, -0.85], ["Zr", -0.58, -0.3, 2.49], ["Zr", -0.17, 2.58, -0.15], ["O", 0.31, 1.57, 2.09], ["Zr", 2.66, -0.33, -0.21], ["O", -1.63, -1.89, 1.19], ["Zr", -0.17, -2.76, -0.18], ["O", -1.74, -1.68, -1.47], ["Zr", -2.81, -0.37, -0.13], ["Zr", -0.49, -0.38, -2.82], ["O", -2.36, 0.62, 1.76], ["O", 3.02, 0.65, 1.65], ["O", 0.44, 1.31, -3.47]], "-2, not settled": [["O", -2.02, 1.13, -0.42], ["O", -1.2, -1.73, -1.14], ["Zr", -0.11, 2.38, 0.32], ["O", -0.58, 1.16, 2.21], ["Zr", 0.41, -0.69, -2.44], ["Zr", 2.54, -0.69, 0.21], ["O", -1.37, -1.75, 1.45], ["Zr", 0.31, -0.65, 2.74], ["Zr", -2.79, -0.71, 0.17], ["O", 1.4, -2.33, -1.07], ["O", 2.33, -0.18, -1.8], ["O", 1.35, -2.17, 1.53], ["Zr", -0.09, -3.08, 0.21], ["O", 2.15, 0.23, 2.29], ["O", -0.68, 0.99, -2.93], ["O", 1.45, 2.98, -1.03]], "-4, not settled": [["Zr", -0.31, 2.38, 0.26], ["O", -2.2, 1.04, -0.45], ["O", -0.78, 1.04, 2.12], ["Zr", 0.22, -0.75, -2.37], ["Zr", 2.35, -0.87, 0.18], ["O", -1.44, -1.8, -1.16], ["Zr", 0.09, -0.8, 2.69], ["O", -1.61, -1.89, 1.51], ["O", 1.94, 0.11, 2.24], ["O", 1.15, -2.53, -1.1], ["O", 2.26, -0.54, -1.89], ["Zr", -2.92, -0.79, 0.17], ["O", 1.2, -2.37, 1.56], ["Zr", -0.32, -3.09, 0.23], ["O", -0.99, 0.85, -3.08], ["O", 3.21, 1.0, -0.23]]}}}, "notes": {"on all the methods": ["Charges from +5 to −4 were calculated, in a supercell of 96 atoms whose images lie 10.6 Å apart. There, at one mean-value k-point, away from Γ, VASP relaxed 165 defect structures with PBEsol, and then, with r²SCAN, the best at each charge that the defect held. A relaxation stops, often at its first step in the second functional, once it is predicted to gain under 4 meV more in the first or 8 meV in the second (16 after its first step), and that gain is counted. One that runs out of steps may have up to 50 meV left. The size correction (after Kumagai and Oba) uses a static permittivity of 22 to 28 by axis. Of the structures in PBEsol, 108 began from random places, at charges of +5, +4, +3, +2, +1, 0, −2, −3 and −4, and six of these came to no usable end. Where PBEsol left other forms near the best there, the lowest few were relaxed in r²SCAN too. Last, twelve in PBEsol began from the best structure of a nearby charge. That stage found no clearly lower state that is counted.", "Only its likeliest places and some random ones were calculated, so a lower one may have been missed.", "A guest that takes a host atom's site, and leaves that atom between the others, can count as this defect too, but the search often misses such forms. The values aren't compared with those of the two as separate defects, which may cost less.", "At a charge of −2 it has pushed one O so far that it may have taken that atom's site, and left that atom as the interstitial. The two may then cost less apart.", "Only the nearest neighbours are listed, so longer bonds may be left out.", "Every value leaves out spin–orbit coupling, which in r²SCAN hardly changes the host's gap. It is strong in the 5d shell of Pt, so any level or spin that involves that shell is less sure.", "The host was relaxed with its symmetry kept. On a coarser k-mesh that both codes took, VASP's gap with the supercell's PAW files differs from our DFT code's in HSE06 by +0.004 eV (+0.1%), and in DD-RSH-CAM by +0.013 eV (+0.2%).", "DD-RSH-CAM's share of exact exchange comes from the electronic permittivity in r²SCAN, and wasn't made self-consistent. Fitted to the screening in the random-phase approximation on r²SCAN's bands, its inverse range is 1.49 Å⁻¹.", "The search can still miss a lower structure. In 91 settled defects of a random sample, twelve further random starting structures at each charge that they held lowered the least energy at some Fermi level by over 0.1 eV in 11, in r²SCAN's first supercell. The median of those falls was 0.4 eV (17% of the gap), and the largest 1.9 eV. Counting unstable charges too, 27 of 424 states fell by over 0.1 eV. This record's values include no such further random structures.", "To scale any error here, 0.1 eV is 1.8% of this crystal's gap in HSE06. The tests and other runs of ours that the methods' notes cite mostly used earlier builds of the programs."], "on r²SCAN": ["Aligned by the mean electrostatic potential, HSE06's valence-band top lies 0.73 eV below r²SCAN's, and its conduction-band bottom 0.38 eV above r²SCAN's, whose gap is 4.39 eV with the supercell's settings. Unless it is said below, a deep level stays put while those edges move, so its depth changes by that edge's shift.", "With r²SCAN, VASP also relaxed the states that are stable or nearly so in a larger supercell, of 192 atoms whose images lie 14.4 Å apart, and corrected them likewise. That changed their energies by +0.55 eV at +5, +0.54 eV at +4, +0.10 eV at +3, +0.01 eV at +2, −0.04 eV at +1, −0.07 eV at 0, −0.12 eV at −1, −0.09 eV at −2, −0.09 eV at −3 and −0.09 eV at −4. The results include those changes, while the structures and the relaxation that follows a capture are the first cell's. Any other charge takes the change of the nearest one that was repeated. Counting from the valence-band top, the first cell alone gave (+5/+4) at 0.31 eV; (+4/+2) at 1.94 eV; (+2/0) at 2.97 eV; (0/−2) at 3.62 eV; (−2/−4) at 5.11 eV. Not all of that is settled. A still larger cell might move (+4/+2) by up to as much again, either way.", "The level (+4/+2) takes more than one electron at once (negative U), and there the charge +3 lies 0.25 eV higher. The level (+2/0) takes more than one electron at once (negative U), and there the charge +1 lies 0.18 eV higher. The level (0/−2) takes more than one electron at once (negative U), and there the charge −1 lies 0.57 eV higher. The level (−2/−4) takes more than one electron at once, but there the charge −3 lies 0.01 eV higher, so near that a negative U isn't shown.", "At a charge of +4, it has 6 O at 1.98 to 2.02 Å, and 2 O atoms have moved 0.6 to 0.7 Å off their sites. At a charge of +5, with one unpaired electron and 55% of the atoms' spin on one O, it has 6 O at 1.97 to 2.03 Å, and 2 O atoms have moved 0.6 to 0.7 Å off their sites. At a charge of +2, it has 5 O at 1.97 to 2.40 Å. At a charge of 0, it has 3 O at 1.95 to 2.36 Å. At a charge of −2, it has 4 O at 2.35 to 2.65 Å and 4 Zr at 2.40 to 2.83 Å, and one O atom has moved 2.1 Å away from it.", "At a charge of +1 the defect can capture an electron from the conduction-band bottom, which frees 2.75 eV. The atoms then move, by 3.8 amu^½ Å in mass-weighted distance, and give 1.33 eV to phonons, so the emission peaks at 1.42 eV. Of that relaxation, 0.28 eV is the correction for the cell's size, mostly for the ions' polarisation beyond it. The motion and its forces are only those within the cell. By the forces that set off that motion, the phonons' mean energy is 55 meV, and so the Huang–Rhys factor is 24. That makes the band 0.64 eV wide at half its height in the cold, and 0.72 eV at 300 K. The two states' parabolas cross 0.38 eV up, which is the classical barrier to capture without light. Any error in HSE06's gap passes into these energies. This capture is at the level (+1/0), 2.74 eV above the valence-band top and 2.75 eV below the conduction-band bottom. That isn't among the levels above, since the state at a charge of +1 misses being stable by 0.18 eV where it comes nearest. In that state, with one unpaired electron and 56% of the atoms' spin on one Pt, it has 5 O at 1.99 to 2.40 Å. Stiff modes rule the phonons' mean energy, so the Huang–Rhys factor is a lower bound. This isn't the light of a transition within Pt's own d or f shells, which wasn't calculated. The electron is taken from its band's edge, though by this method it first traps itself in this crystal, by perhaps 0.28 eV, which would lower the zero-phonon line by as much. In our tests of an earlier version of this method in GaN, emission peaks were 0.15 to 0.9 eV too low, or 4 to 26% of its gap.", "At a charge of +4 at least one starting structure didn't settle, or moved atoms too far out for this cell, and is left out. Where Pt has a partly filled d or f shell, its levels are less sure, since r²SCAN misplaces such a shell. At a charge of +5 the search's last stage found a form 0.3 eV lower in PBEsol. It isn't counted, since it moved atoms too far out for this cell, may have distorted the crystal as a whole, or didn't settle in r²SCAN, so such a state isn't ruled out, and the energy and levels at that charge may be off by as much. At a charge of +5 the correction for the cell's size is 2.5 eV. It takes the charge as a point, and hasn't been tested here at so high a charge, so what rests on that state is less sure than usual.", "At a charge of +5 a lower form was found that couldn't be counted, so its energy and levels aren't settled.", "These numbers aren't settled, and are only for information. The charges that came out stable are +5, +4, +2, 0, −2 and −4. With the Fermi level at the valence-band top, the formation energy came out at −3.29 eV at a charge of +5. Counted from the valence-band top, the runs put the level (+5/+4) at 0.30 eV.", "With the Fermi level less than 0.75 eV above the valence-band top its energy is below zero, so it would form until it had pushed the Fermi level back.", "The size correction reaches 2.5 eV in the first supercell, so the energy at a charge of +5 and +4 is less sure. By this method, the last electron at a charge of −4 is bound hardly more deeply, if at all, than one that traps itself in the perfect crystal, which gains perhaps 0.28 eV with its self-interaction avoided. So it may belong or pass to the host, and that charge may not be stable. Its structure at a charge of −4 isn't described here, and may differ by bonds that are broken or made. HSE06 often makes so wide a gap too narrow, by a few tenths of an eV or, in the widest, by over 2 eV, so levels may lie further from one edge or both than is given, and one just inside the true gap may be missed. The edges' error also passes into the formation energies of charged states, and of those with a shallow or localised carrier.", "The chemical potentials rest on energies at 0 K in r²SCAN, by our DFT code, of the elements, the host and any competing phases, each relaxed within its symmetry and searched for lower magnetic states in small cells. Those phases were picked from lists of known and predicted crystals by earlier calculations and learned potentials' estimates, so one may have been missed. Unmeasured cells that seem to be only the host with a little of the guest weren't counted."], "on HSE06": ["Our DFT code then relaxed the perfect cell and eleven of the defect's structures in HSE06, on the same lattice. The perfect cell's atoms moved by up to 0.02 Å, which gained 0.05 eV, and the defect's structures were given the same moves beforehand. The valence-band top and the gap of 5.53 eV are HSE06's by our DFT code for the crystal's own cell, whose atoms were relaxed likewise, but on a k-mesh and with its symmetry kept. That widened the gap by 0.03 eV.", "The study in r²SCAN has these doubts. At a charge of +5 a lower form was found that couldn't be counted, so its energy and levels aren't settled. The hybrid started only from its structures and what those became in the other hybrid, so a level beside a charge of +5 isn't settled here either.", "At a charge of +5 the last holes include some on the host's atoms, up to 3.2 Å from the guest. Their level of 0.24 eV is hardly deeper, if at all, than that of a hole in the perfect crystal, which we estimate at 0.40 eV. So that charge isn't counted. Whether a charge more positive than +4 is stable isn't known.", "At each structure's end our DFT code searched for a lower electronic state, with the net spin free. The atoms were held in that search, so it can miss a state that is lower only once they have moved. For the states that count it found none more than 0.03 eV lower.", "At a charge of 0 the defect was also relaxed from the structure and spin that it has in DD-RSH-CAM, which gave no clearly lower state that it holds tightly.", "With r²SCAN, VASP also relaxed the states that are stable or nearly so in a larger supercell, of 192 atoms whose images lie 14.4 Å apart, and corrected them likewise. That changed their energies by +0.55 eV at +5, +0.54 eV at +4, +0.10 eV at +3, +0.01 eV at +2, −0.04 eV at +1, −0.07 eV at 0, −0.12 eV at −1, −0.09 eV at −2, −0.09 eV at −3 and −0.09 eV at −4. HSE06 wasn't run in that cell, and its energies at those charges are given the same changes. A still larger cell might move a level by up to as much again, either way. Any other charge takes the change of the nearest one that was repeated.", "As the Fermi level rises through the gap, the defect's charge seems to go from +5 to +4, then +2, then 0, then −2, then −4. (+5/+4) isn't settled, and came out 0.24 eV above the valence-band top and 5.29 eV below the conduction-band bottom. (+4/+2) lies 1.79 eV above the valence-band top and 3.74 eV below the conduction-band bottom. It takes more than one electron at once (negative U), and there the charge +3 lies 0.34 eV higher. (+2/0) lies 3.13 eV above the valence-band top and 2.40 eV below the conduction-band bottom. It takes more than one electron at once (negative U), and there the charge +1 lies 0.22 eV higher. (0/−2) lies 3.79 eV above the valence-band top and 1.74 eV below the conduction-band bottom. It takes more than one electron at once (negative U), and there the charge −1 lies 0.60 eV higher. (−2/−4) lies 5.18 eV above the valence-band top and 0.35 eV below the conduction-band bottom. It takes more than one electron at once, but there the charge −3 lies 0.04 eV higher, so near that a negative U isn't shown.", "Counting from the valence-band top, the study from r²SCAN's energies, in HSE06's gap of 5.50 eV on r²SCAN's structure, has (+5/+4) at 0.30 eV; (+4/+2) at 1.68 eV; (+2/0) at 2.93 eV; (0/−2) at 3.61 eV; (−2/−4) at 5.11 eV. Not all of that study's levels are settled.", "At a charge of +4, it has 6 O at 1.97 to 2.00 Å, and 2 O atoms have moved 0.6 to 0.8 Å off their sites. At a charge of +5, with one unpaired electron and 74% of the atoms' spin on one O, it has 6 O at 1.97 to 2.01 Å, and 2 O atoms have moved 0.6 to 0.7 Å off their sites. At a charge of +2, it has 4 O at 1.97 to 2.01 Å. At a charge of 0, it has 3 O at 1.95 to 2.35 Å. At a charge of −2, it has 4 O at 2.31 to 2.64 Å and 3 Zr at 2.42 to 2.66 Å, and one O atom has moved 2.0 Å away from it.", "The defect's own relaxation in HSE06 gained 0.10 eV at +5, 0.07 eV at +4, 0.09 eV at +3, 0.05 eV at +2, 0.03 eV at +1, 0.04 eV at 0, 0.04 eV at −1, 0.03 eV at −2, 0.03 eV at −3 and 0.05 eV at −4.", "The following capture's numbers are only for information, and aren't settled, since one of its two states isn't counted as stable. At a charge of 0 the defect can capture a hole from the valence-band top, which frees 2.90 eV. The atoms then move, by 3.8 amu^½ Å in mass-weighted distance, and give 1.27 eV to phonons, so the emission peaks at 1.63 eV. Of that relaxation, 0.31 eV is the correction for the cell's size, mostly for the ions' polarisation beyond it. The motion and its forces are only those within the cell. By the forces that set off that motion, the phonons' mean energy is 52 meV, and so the Huang–Rhys factor is 24. That makes the band 0.61 eV wide at half its height in the cold, and 0.69 eV at 300 K. The two states' parabolas cross 0.53 eV up, which is the classical barrier to capture without light. Any error in HSE06's gap passes into these energies. This capture is at the level (+1/0), 2.90 eV above the valence-band top and 2.63 eV below the conduction-band bottom. That isn't among the levels above, since the state at a charge of +1 misses being stable by 0.22 eV where it comes nearest. In that state, with one unpaired electron and 54% of the atoms' spin on one Pt, it has 5 O at 1.99 to 2.42 Å.", "At a charge of +4 at least one starting structure didn't settle, or moved atoms too far out for this cell, and is left out. Where Pt has a partly filled d or f shell, its levels are less sure, since its starting structures and spins come from semilocal functionals, and a hybrid too can misplace such a shell. At a charge of +5 the search's last stage found a form 0.3 eV lower in PBEsol. It isn't counted, since it moved atoms too far out for this cell, may have distorted the crystal as a whole, or didn't settle in r²SCAN, so such a state isn't ruled out, and the energy and levels at that charge may be off by as much. That near the valence-band top, and at so high a charge, (+5/+4) may not lie in the gap at all, given the error of the correction for the cell's size. At a charge of +5 the correction for the cell's size is 1.2 eV. It takes the charge as a point, and hasn't been tested here at so high a charge, so what rests on that state is less sure than usual.", "In the study in r²SCAN, the last electron at a charge of −4 is bound hardly more deeply, if at all, than one that traps itself in the perfect crystal, which gains perhaps 0.28 eV with its self-interaction avoided. So it may belong or pass to the host, and that charge may not be stable. HSE06 often makes so wide a gap too narrow, by a few tenths of an eV or, in the widest, by over 2 eV, so levels may lie further from one edge or both than is given, and one just inside the true gap may be missed.", "The search can miss holes that are trapped on separate anions, and the hybrid was given a further start for them only where its notes say so, on one choice of atoms. So a state with several holes may lie lower than any here, by some tenths of an eV or more, which would move or add levels on the valence band's side."], "on DD-RSH-CAM": ["Our DFT code then relaxed the perfect cell and eleven of the defect's structures in DD-RSH-CAM, on the same lattice. The perfect cell's atoms moved by up to 0.06 Å, which gained 0.20 eV, and the defect's structures were given the same moves beforehand. The valence-band top and the gap of 6.48 eV are DD-RSH-CAM's by our DFT code for the crystal's own cell, whose atoms were relaxed likewise, but on a k-mesh and with its symmetry kept. That widened the gap by 0.08 eV. DD-RSH-CAM's share of exact exchange falls from 100% at short range to 20% at long range, which is the inverse of the crystal's electronic permittivity, and is half way between at 0.3 Å. Where a band edge is made of d levels whose shell isn't full, DD-RSH-CAM's gap can be far too wide: by 1 to 3 eV in the monoxides from MnO to NiO (Liu et al., 2020, J. Phys.: Condens. Matter 32, 015502). In our tests it is 0.7 eV too wide in TiO₂, whose shell is empty, and in LiCoO₂, whose cobalt has no moment, it is 6.5 eV where HSE06 gives 4.2.", "The study in r²SCAN has these doubts. At a charge of +5 a lower form was found that couldn't be counted, so its energy and levels aren't settled. The hybrid started only from its structures and what those became in the other hybrid, so a level beside a charge of +5 isn't settled here either.", "At a charge of +5 the last holes include some on the host's atoms, up to 3.2 Å from the guest. Their level of 1.03 eV is hardly deeper, if at all, than that of a hole in the perfect crystal, which we estimate at 1.21 eV. So that charge isn't counted. Whether a charge more positive than +4 is stable isn't known.", "At each structure's end our DFT code searched for a lower electronic state, with the net spin free. The atoms were held in that search, so it can miss a state that is lower only once they have moved. For the states that count it found none more than 0.03 eV lower.", "At a charge of 0 the defect was also relaxed from the structure and spin that it has in HSE06, which gave no clearly lower state that it holds tightly.", "With r²SCAN, VASP also relaxed the states that are stable or nearly so in a larger supercell, of 192 atoms whose images lie 14.4 Å apart, and corrected them likewise. That changed their energies by +0.55 eV at +5, +0.54 eV at +4, +0.10 eV at +3, +0.01 eV at +2, −0.04 eV at +1, −0.07 eV at 0, −0.12 eV at −1, −0.09 eV at −2, −0.09 eV at −3 and −0.09 eV at −4. DD-RSH-CAM wasn't run in that cell, and its energies at those charges are given the same changes. A still larger cell might move a level by up to as much again, either way. Any other charge takes the change of the nearest one that was repeated.", "As the Fermi level rises through the gap, the defect's charge seems to go from +5 to +4, then +2, then 0, then −2, then −4. (+5/+4) isn't settled, and came out 1.03 eV above the valence-band top and 5.45 eV below the conduction-band bottom. (+4/+2) lies 2.44 eV above the valence-band top and 4.04 eV below the conduction-band bottom. It takes more than one electron at once (negative U), and there the charge +3 lies 0.30 eV higher. (+2/0) lies 3.77 eV above the valence-band top and 2.70 eV below the conduction-band bottom. It takes more than one electron at once (negative U), and there the charge +1 lies 0.20 eV higher. (0/−2) lies 4.49 eV above the valence-band top and 1.98 eV below the conduction-band bottom. It takes more than one electron at once (negative U), and there the charge −1 lies 0.61 eV higher. (−2/−4) lies 5.80 eV above the valence-band top and 0.68 eV below the conduction-band bottom. It takes more than one electron at once, but there the charge −3 lies 0.03 eV higher, so near that a negative U isn't shown.", "Counting from the valence-band top, the study from r²SCAN's energies, in HSE06's gap of 5.5 eV, has (+5/+4) at 0.30 eV; (+4/+2) at 1.68 eV; (+2/0) at 2.93 eV; (0/−2) at 3.61 eV; (−2/−4) at 5.11 eV. That puts (+5/+4) 5.20 eV, (+4/+2) 3.82 eV, (+2/0) 2.57 eV, (0/−2) 1.89 eV and (−2/−4) 0.39 eV below HSE06's conduction-band bottom. Not all of that study's levels are settled.", "At a charge of +4, it has 6 O at 1.96 to 1.99 Å, and 2 O atoms have moved 0.6 to 0.7 Å off their sites. At a charge of +5, with one unpaired electron and 81% of the atoms' spin on one O, it has 6 O at 1.95 to 2.00 Å. At a charge of +2, it has 4 O at 1.95 to 2.01 Å. At a charge of 0, it has 3 O at 1.97 to 2.38 Å. At a charge of −2, it has 4 O at 2.31 to 2.66 Å and 3 Zr at 2.42 to 2.66 Å, and one O atom has moved 2.0 Å away from it.", "The defect's own relaxation in DD-RSH-CAM gained 0.34 eV at +5, 0.27 eV at +4, 0.27 eV at +3, 0.20 eV at +2, 0.12 eV at +1, 0.26 eV at 0, 0.12 eV at −1, 0.13 eV at −2, 0.14 eV at −3 and 0.18 eV at −4.", "The following capture's numbers are only for information, and aren't settled, since one of its two states isn't counted as stable. At a charge of 0 the defect can capture a hole from the valence-band top, which frees 3.57 eV. The atoms then move, by 3.6 amu^½ Å in mass-weighted distance, and give 1.33 eV to phonons, so the emission peaks at 2.24 eV. Of that relaxation, 0.31 eV is the correction for the cell's size, mostly for the ions' polarisation beyond it. The motion and its forces are only those within the cell. By the forces that set off that motion, the phonons' mean energy is 55 meV, and so the Huang–Rhys factor is 24. That makes the band 0.64 eV wide at half its height in the cold, and 0.72 eV at 300 K. The two states' parabolas cross 0.94 eV up, which is the classical barrier to capture without light. Any error in DD-RSH-CAM's gap passes into these energies. This capture is at the level (+1/0), 3.57 eV above the valence-band top and 2.91 eV below the conduction-band bottom. That isn't among the levels above, since the state at a charge of +1 misses being stable by 0.20 eV where it comes nearest. In that state, with one unpaired electron and 56% of the atoms' spin on one Pt, it has 5 O at 2.00 to 2.43 Å.", "At a charge of +4 at least one starting structure didn't settle, or moved atoms too far out for this cell, and is left out. Where Pt has a partly filled d or f shell, its levels are less sure, since its starting structures and spins come from semilocal functionals, and a hybrid too can misplace such a shell. At a charge of +5 the search's last stage found a form 0.3 eV lower in PBEsol. It isn't counted, since it moved atoms too far out for this cell, may have distorted the crystal as a whole, or didn't settle in r²SCAN, so such a state isn't ruled out, and the energy and levels at that charge may be off by as much. At a charge of +5 the correction for the cell's size is 1.1 eV. It takes the charge as a point, and hasn't been tested here at so high a charge, so what rests on that state is less sure than usual.", "In the study in r²SCAN, the last electron at a charge of −4 is bound hardly more deeply, if at all, than one that traps itself in the perfect crystal, which gains perhaps 0.28 eV with its self-interaction avoided. So it may belong or pass to the host, and that charge may not be stable.", "The search can miss holes that are trapped on separate anions, and the hybrid was given a further start for them only where its notes say so, on one choice of atoms. So a state with several holes may lie lower than any here, by some tenths of an eV or more, which would move or add levels on the valence band's side.", "No charge more positive than +5 was calculated, though it may reach one, so a level may be missing, and the formation energy too high."]}, "run_times": ["HSE06 single point, with a search for lower states, in our DFT code, 2 runs (96 to 97 atoms): 512 to 1,094 s each on 8 vCPUs (AMD EPYC, Intel Xeon).", "HSE06 relaxation, with a search for lower states, in our DFT code, 12 runs (96 to 97 atoms): 405 to 3,265 s each on 8 vCPUs (AMD EPYC, Intel Xeon).", "HSE06 band edges of the host in our DFT code (12 atoms): 16 s on 16 vCPUs (AMD EPYC).", "HSE06 relaxation of the host's own cell in our DFT code (12 atoms): 37 s on 8 vCPUs (AMD EPYC).", "HSE06 band edges of the host in our DFT code (12 atoms): 73 s on 8 vCPUs (Intel Xeon).", "DD-RSH-CAM single point, with a search for lower states, in our DFT code, 2 runs (96 to 97 atoms): 825 to 997 s each on 8 vCPUs (AMD EPYC).", "DD-RSH-CAM relaxation, with a search for lower states, in our DFT code, 12 runs (96 to 97 atoms): 855 to 4,834 s each on 8 vCPUs (AMD EPYC, Intel Xeon).", "DD-RSH-CAM band edges of the host in our DFT code (12 atoms): 26 s on 16 vCPUs (AMD EPYC).", "DD-RSH-CAM relaxation of the host's own cell in our DFT code (12 atoms): 79 s on 8 vCPUs (AMD EPYC).", "DD-RSH-CAM band edges of the host in our DFT code (12 atoms): 36 s on 8 vCPUs (AMD EPYC).", "HSE06 single point of a reference in our DFT code (1 atoms): 17 s on 8 vCPUs (AMD EPYC).", "r²SCAN single point, with a search for lower states, in our DFT code, 7 runs (96 to 97 atoms): 63 to 463 s each on 8 vCPUs (AMD EPYC, Intel Xeon).", "r²SCAN single point of a reference in our DFT code (1 atoms): 3 s on 8 vCPUs (AMD EPYC).", "G₀W₀ of the host in our DFT code (12 atoms): 21 s on 16 vCPUs (Intel Xeon).", "G₀W₀ of a doped supercell in our DFT code, 5 runs (97 atoms): 135 to 218 s each on 16 vCPUs (Intel Xeon)."]}